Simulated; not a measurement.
{"material": "amorphous La₁O₁.₀₉N₀.₂₇ on monolayer WS₂", "family": "amorphous insulators on monolayer channels", "design": {"channel": "WS2", "host": "La", "guest": null, "share": 0.1, "nitrogen": 0.2}, "what": "one periodic stack of partly crystallised La₁O₁.₀₉N₀.₂₇ and monolayer WS₂, with two interfaces", "formula": "La42W12H8N12O49S24", "method": "A stack is periodic, with one perfect trigonal prismatic sheet of 12 formula units between the two faces of a film of the insulator. The film was melted and quenched alone by the learned potential PET-MAD, with every mass set to 25 u, and four hydrogens on each face, which extra anions balance (two H₂O in an oxide). Restraints kept it within 21 Å, the anions apart, and each hydrogen on an anion near its face. That potential, with D3's dispersion, laid the sheet on the film and set the stack's height. Then r²SCAN+rVV10 relaxed its atoms for up to about eight steps at Γ, and r²SCAN at one other k-point lined up the sheet and the film's middle by the potentials at their atoms. The insulator's edges are medians over 6 cells of the glass alone, which PET-MAD quenched and r²SCAN relaxed. They are from PBE0 with 1/ε∞ of exact exchange, in one snapshot of PET-MAD's zero-point and 300 K vibrations. The sheet is cut from the 2H crystal, as r²SCAN+rVV10 relaxes that. Its edges are the free sheet's in HSE06, each moved as spin–orbit coupling moves r²SCAN's. The code is our DFT code, but for the crystal, the spin–orbit shifts and the glass's ε∞, which are VASP's.", "check_against_measurements": {"summary": "This method failed its check, against 20 barriers for holes by photoemission on MoS₂ and WS₂ of one or more layers. A change of insulator was 1.31 eV off (root mean square), where 0.5 was allowed and predicting no change gives 1.28. The values were 1.0 eV off, and the worst, one each of TiO₂ and ZnO, 2.5 eV. Three changes of channel on silica were 0.95 eV off, against 0.57. Six conduction edges by internal photoemission were from 0.4 eV too low to 1.4 eV too high. These figures are from before hydrogen was tethered to the anions in the melt. The channel's gap, which the barrier for electrons subtracts, is unchecked, as are the density, the permittivity and the bonds.", "properties": {}}, "caveats": ["The barriers rest on the dipoles of the film's faces, which the potential and the assumed amount of hydrogen set, and the standard errors leave that out. The potential feels no long-range field, and nothing keeps a film unpolarised. So a stack's barriers are for the film's middle, between faces whose own can differ by 2 eV. An insulator that is grown on a sheet may meet it quite differently, and its screening of the sheet's gap isn't included.", "A stack has a gap if r²SCAN gives it over 0.3 eV at its one k-point. The others are averaged in, and the mean is unsound if they are the majority.", "By our own rule, a cell is partly crystallised if its cations' strongest Bragg peak is over half a perfect crystal's. Glassy ones have 0.15 to 0.4 of it, and some lie between.", "The hybrid's gaps of these glasses can miss those of real films by about 2 eV either way. Silica's is 9.9 eV against a measured 8.9 (Afanas'ev and Stesmans, 2000).", "The quick quench leaves defects in some films, such as molecules of water, or silicon with under four anions."], "this_stack": {"electron_barrier_ev": null, "hole_barrier_ev": null, "r2scan_gap_at_one_k_point_ev": 0.044}, "mean_of_all_stacks": {"electron_barrier_ev": null, "hole_barrier_ev": null, "percent_with_a_gap": 0.0}, "partly_crystallised": true, "strongest_bragg_peak_of_the_cations": 0.719, "closest_pair_across_without_hydrogen": {"atoms": "S–O", "angstrom": 2.99}, "hydrogens_on_no_anion": 0, "quench_ps": 15.6, "structure_from_learned_potential": {"lattice_angstrom": [[10.97, 0.0, 0.0], [-5.485, 9.5, 0.0], [0.0, 0.0, 25.026]], "sites_fractional": [["W", 0.1281, 0.6426, 0.0621], ["S", 0.7933, 0.3079, 0.9974], ["S", 0.7938, 0.3086, 0.1221], ["W", 0.2931, 0.9743, 0.061], ["S", 0.9608, 0.64, 0.9997], ["S", 0.9586, 0.6416, 0.1236], ["W", 0.1272, 0.1411, 0.0605], ["S", 0.7943, 0.8084, 0.9968], ["S", 0.7935, 0.8083, 0.1216], ["W", 0.2941, 0.4753, 0.0606], ["S", 0.9601, 0.1394, 0.9986], ["S", 0.9596, 0.141, 0.1222], ["W", 0.4586, 0.8071, 0.0614], ["S", 0.1278, 0.477, 0.9989], ["S", 0.1269, 0.4745, 0.1233], ["W", 0.4599, 0.307, 0.0592], ["S", 0.1275, 0.9751, 0.9979], ["S", 0.1255, 0.9746, 0.123], ["W", 0.6273, 0.6413, 0.0594], ["S", 0.2919, 0.3083, 0.9975], ["S", 0.2951, 0.3082, 0.1219], ["W", 0.7931, 0.9737, 0.0599], ["S", 0.4599, 0.6419, 0.9979], ["S", 0.4616, 0.6407, 0.1231], ["W", 0.6254, 0.1414, 0.0599], ["S", 0.2931, 0.8077, 0.9986], ["S", 0.2938, 0.8091, 0.1247], ["W", 0.7924, 0.474, 0.0604], ["S", 0.4586, 0.1391, 0.9971], ["S", 0.4602, 0.1423, 0.123], ["W", 0.9605, 0.8086, 0.0603], ["S", 0.6273, 0.4745, 0.9969], ["S", 0.6246, 0.4731, 0.1217], ["W", 0.9606, 0.3083, 0.0602], ["S", 0.6255, 0.9738, 0.9984], ["S", 0.6267, 0.9746, 0.1222], ["La", 0.7301, 0.4194, 0.3392], ["La", 0.4321, 0.3412, 0.521], ["La", 0.414, 0.9756, 0.5796], ["O", 0.5023, 0.8285, 0.5688], ["N", 0.2836, 0.0908, 0.7609], ["La", 0.3735, 0.3395, 0.3804], ["O", 0.5293, 0.4321, 0.6088], ["La", 0.858, 0.8966, 0.8417], ["O", 0.9069, 0.1444, 0.4758], ["O", 0.9297, 0.5743, 0.2709], ["O", 0.4468, 0.3816, 0.8167], ["La", 0.0648, 0.3874, 0.4035], ["O", 0.3142, 0.8879, 0.3428], ["O", 0.0467, 0.5358, 0.697], ["O", 0.6585, 0.4394, 0.7155], ["O", 0.8383, 0.0347, 0.7653], ["La", 0.4206, 0.6395, 0.636], ["La", 0.9573, 0.2897, 0.6994], ["O", 0.3637, 0.7805, 0.6889], ["O", 0.8639, 0.996, 0.2423], ["La", 0.429, 0.4544, 0.244], ["O", 0.5869, 0.4122, 0.4427], ["O", 0.1769, 0.3352, 0.233], ["La", 0.2259, 0.9391, 0.8374], ["La", 0.59, 0.9378, 0.7327], ["O", 0.0898, 0.0532, 0.8475], ["La", 0.7335, 0.9345, 0.5237], ["O", 0.6486, 0.2808, 0.2463], ["La", 0.3406, 0.6396, 0.5017], ["La", 0.0128, 0.5525, 0.8847], ["N", 0.8776, 0.9877, 0.5951], ["O", 0.135, 0.5828, 0.3469], ["O", 0.2149, 0.5318, 0.5866], ["O", 0.1293, 0.7662, 0.773], ["O", 0.6787, 0.6326, 0.2302], ["N", 0.8684, 0.8219, 0.494], ["O", 0.3342, 0.523, 0.4187], ["O", 0.1398, 0.0031, 0.6447], ["La", 0.0675, 0.7704, 0.3369], ["O", 0.1724, 0.8163, 0.5535], ["La", 0.1866, 0.2369, 0.7904], ["O", 0.9847, 0.7664, 0.8824], ["O", 0.3501, 0.4794, 0.7097], ["La", 0.7269, 0.8091, 0.2961], ["La", 0.9073, 0.9278, 0.6873], ["La", 0.1125, 0.4859, 0.2621], ["O", 0.828, 0.3247, 0.4031], ["O", 0.8247, 0.7523, 0.768], ["N", 0.1217, 0.2226, 0.3655], ["La", 0.575, 0.5955, 0.754], ["O", 0.3938, 0.8256, 0.4497], ["La", 0.2396, 0.9135, 0.6981], ["O", 0.9435, 0.9016, 0.3386], ["O", 0.7302, 0.2101, 0.7277], ["La", 0.4925, 0.8481, 0.8729], ["O", 0.2757, 0.1722, 0.4522], ["La", 0.0934, 0.1217, 0.2794], ["O", 0.8379, 0.4369, 0.8249], ["La", 0.3782, 0.0257, 0.4321], ["La", 0.6804, 0.6558, 0.4306], ["La", 0.721, 0.0971, 0.3678], ["O", 0.5914, 0.5378, 0.336], ["O", 0.3628, 0.6, 0.2797], ["La", 0.738, 0.3416, 0.4849], ["O", 0.0727, 0.3751, 0.7847], ["O", 0.6495, 0.8414, 0.3835], ["La", 0.0795, 0.9889, 0.5586], ["O", 0.1311, 0.8831, 0.4225], ["N", 0.5504, 0.1664, 0.364], ["La", 0.783, 0.1432, 0.2283], ["O", 0.1686, 0.9375, 0.2574], ["O", 0.3549, 0.2444, 0.2904], ["O", 0.5495, 0.6174, 0.5154], ["La", 0.0108, 0.6886, 0.4777], ["N", 0.5263, 0.1718, 0.5248], ["La", 0.431, 0.0706, 0.2827], ["O", 0.6145, 0.9902, 0.2854], ["La", 0.8039, 0.1951, 0.8255], ["N", 0.9879, 0.3149, 0.8941], ["O", 0.0903, 0.1833, 0.7033], ["N", 0.4619, 0.1158, 0.6608], ["N", 0.5089, 0.0266, 0.816], ["La", 0.5304, 0.226, 0.7674], ["La", 0.0339, 0.5945, 0.6077], ["La", 0.7383, 0.6585, 0.5837], ["O", 0.237, 0.7009, 0.8595], ["La", 0.8935, 0.5889, 0.7464], ["O", 0.8906, 0.3296, 0.6111], ["O", 0.8693, 0.6128, 0.3995], ["La", 0.3022, 0.2521, 0.6576], ["N", 0.5002, 0.7412, 0.7948], ["O", 0.6421, 0.7691, 0.6817], ["O", 0.9035, 0.2726, 0.2987], ["La", 0.3904, 0.726, 0.3604], ["La", 0.0267, 0.0284, 0.4233], ["La", 0.0371, 0.2943, 0.5522], ["O", 0.7359, 0.9919, 0.8772], ["O", 0.0744, 0.4934, 0.4882], ["O", 0.9172, 0.7076, 0.6538], ["La", 0.6632, 0.3194, 0.6363], ["N", 0.8302, 0.5338, 0.547], ["La", 0.2444, 0.6145, 0.7664], ["N", 0.2149, 0.2389, 0.5694], ["H", 0.7121, 0.6753, 0.1956], ["H", 0.6545, 0.3328, 0.2144], ["H", 0.8814, 0.59, 0.2418], ["H", 0.1372, 0.9041, 0.2216], ["H", 0.9442, 0.2548, 0.9271], ["H", 0.4696, 0.4028, 0.8539], ["H", 0.0825, 0.3191, 0.891], ["H", 0.9915, 0.7976, 0.9189]]}, "structure_after_r2scan": {"lattice_angstrom": [[10.97, 0.0, 0.0], [-5.485, 9.5, 0.0], [0.0, 0.0, 25.026]], "sites_fractional": [["W", 0.1773, 0.6532, 0.0622], ["S", 0.8411, 0.3184, 0.0006], ["S", 0.8428, 0.3198, 0.1247], ["W", 0.3427, 0.984, 0.0622], ["S", 0.0081, 0.6509, 0.001], ["S", 0.0089, 0.6523, 0.125], ["W", 0.1738, 0.1527, 0.0624], ["S", 0.8407, 0.8197, 0.9997], ["S", 0.8416, 0.8188, 0.1247], ["W", 0.3412, 0.4847, 0.062], ["S", 0.0081, 0.1508, 0.0001], ["S", 0.0091, 0.152, 0.1259], ["W", 0.5056, 0.818, 0.0629], ["S", 0.1739, 0.4842, 0.9993], ["S", 0.1756, 0.4858, 0.1239], ["W", 0.5095, 0.3183, 0.0618], ["S", 0.1754, 0.9856, 0.9996], ["S", 0.1751, 0.9852, 0.124], ["W", 0.6751, 0.6504, 0.0621], ["S", 0.3415, 0.3179, 0.9993], ["S", 0.3432, 0.3188, 0.1246], ["W", 0.8429, 0.9868, 0.0629], ["S", 0.5082, 0.6524, 0.9996], ["S", 0.5079, 0.6505, 0.1249], ["W", 0.6724, 0.1507, 0.0627], ["S", 0.3423, 0.8188, 0.999], ["S", 0.3408, 0.8184, 0.1259], ["W", 0.8386, 0.4853, 0.0628], ["S", 0.5082, 0.1507, 0.9992], ["S", 0.5065, 0.1509, 0.1253], ["W", 0.0074, 0.8186, 0.0622], ["S", 0.6747, 0.4848, 0.9989], ["S", 0.6729, 0.4838, 0.1251], ["W", 0.0094, 0.3167, 0.0623], ["S", 0.6736, 0.9847, 0.0005], ["S", 0.6738, 0.9841, 0.1252], ["La", 0.6904, 0.4245, 0.3485], ["La", 0.4159, 0.3512, 0.5267], ["La", 0.384, 0.9797, 0.5852], ["O", 0.4738, 0.8331, 0.5704], ["N", 0.2506, 0.0535, 0.7652], ["La", 0.339, 0.3275, 0.3891], ["O", 0.5119, 0.4423, 0.6142], ["La", 0.8258, 0.8592, 0.8392], ["O", 0.8366, 0.1421, 0.4773], ["O", 0.9097, 0.5671, 0.2683], ["O", 0.4084, 0.358, 0.8101], ["La", 0.0408, 0.3993, 0.3897], ["O", 0.2939, 0.8874, 0.3467], ["O", 0.0299, 0.5183, 0.6909], ["O", 0.6352, 0.4154, 0.7179], ["O", 0.8365, 0.0117, 0.7677], ["La", 0.4008, 0.6226, 0.6275], ["La", 0.9566, 0.2756, 0.6891], ["O", 0.3444, 0.7633, 0.6889], ["O", 0.8436, 0.0171, 0.2373], ["La", 0.4379, 0.4719, 0.2529], ["O", 0.5742, 0.4211, 0.4481], ["O", 0.2033, 0.3673, 0.228], ["La", 0.1948, 0.9034, 0.8393], ["La", 0.5726, 0.9227, 0.7275], ["O", 0.0599, 0.0153, 0.8528], ["La", 0.7006, 0.9344, 0.5291], ["O", 0.624, 0.3008, 0.2543], ["La", 0.3161, 0.673, 0.4964], ["La", 0.9996, 0.5256, 0.8852], ["N", 0.8589, 0.9557, 0.5948], ["O", 0.1388, 0.5973, 0.3354], ["O", 0.1988, 0.5444, 0.5753], ["O", 0.105, 0.7331, 0.7744], ["O", 0.6962, 0.638, 0.2369], ["N", 0.8404, 0.8226, 0.4948], ["O", 0.3223, 0.5442, 0.4174], ["O", 0.1711, 0.9874, 0.6258], ["La", 0.0478, 0.7756, 0.329], ["O", 0.1861, 0.8206, 0.5241], ["La", 0.1453, 0.1931, 0.792], ["O", 0.9514, 0.7252, 0.8843], ["O", 0.3187, 0.4661, 0.7035], ["La", 0.7188, 0.8326, 0.2941], ["La", 0.8888, 0.9001, 0.6884], ["La", 0.1251, 0.5179, 0.2487], ["O", 0.8021, 0.3293, 0.3973], ["O", 0.8002, 0.72, 0.7642], ["N", 0.0945, 0.2208, 0.3701], ["La", 0.5513, 0.5723, 0.745], ["O", 0.464, 0.8845, 0.4424], ["La", 0.2176, 0.8899, 0.7006], ["O", 0.9418, 0.9205, 0.3259], ["O", 0.7388, 0.2034, 0.7253], ["La", 0.4811, 0.8324, 0.8688], ["O", 0.2399, 0.162, 0.4655], ["La", 0.0802, 0.1508, 0.2778], ["O", 0.8249, 0.4137, 0.8274], ["La", 0.3292, 0.0063, 0.4373], ["La", 0.6362, 0.6571, 0.434], ["La", 0.6674, 0.0781, 0.3919], ["O", 0.5445, 0.5472, 0.3405], ["O", 0.3776, 0.6438, 0.2685], ["La", 0.7215, 0.3328, 0.4911], ["O", 0.0484, 0.3491, 0.7784], ["O", 0.6991, 0.8747, 0.3854], ["La", 0.0727, 0.0053, 0.5498], ["O", 0.0922, 0.8819, 0.4159], ["N", 0.5032, 0.1727, 0.376], ["La", 0.7623, 0.1647, 0.2391], ["O", 0.1661, 0.9579, 0.2555], ["O", 0.3356, 0.2565, 0.2992], ["O", 0.515, 0.6231, 0.5215], ["La", 0.9711, 0.6821, 0.4716], ["N", 0.5201, 0.1979, 0.5443], ["La", 0.4131, 0.0856, 0.293], ["O", 0.6075, 0.0074, 0.3003], ["La", 0.7987, 0.1788, 0.8201], ["N", 0.9874, 0.2912, 0.8952], ["O", 0.0736, 0.1473, 0.7011], ["N", 0.4574, 0.1033, 0.6718], ["N", 0.5003, 0.0046, 0.8118], ["La", 0.5033, 0.1993, 0.7669], ["La", 0.0178, 0.5925, 0.6044], ["La", 0.7253, 0.6615, 0.5842], ["O", 0.2217, 0.6768, 0.8614], ["La", 0.873, 0.5552, 0.7469], ["O", 0.8817, 0.326, 0.601], ["O", 0.8381, 0.6348, 0.3915], ["La", 0.2892, 0.2396, 0.6579], ["N", 0.4944, 0.7257, 0.7932], ["O", 0.6258, 0.7545, 0.6772], ["O", 0.9527, 0.3049, 0.2849], ["La", 0.3816, 0.7324, 0.3527], ["La", 0.9662, 0.0034, 0.4145], ["La", 0.0312, 0.3128, 0.5391], ["O", 0.7269, 0.9762, 0.8774], ["O", 0.0534, 0.5026, 0.4767], ["O", 0.9098, 0.7008, 0.6548], ["La", 0.6489, 0.3076, 0.6361], ["N", 0.8165, 0.5344, 0.547], ["La", 0.228, 0.5901, 0.7626], ["N", 0.1913, 0.2496, 0.576], ["H", 0.7393, 0.6801, 0.2031], ["H", 0.6837, 0.3846, 0.2336], ["H", 0.8518, 0.5944, 0.2478], ["H", 0.1454, 0.9322, 0.2183], ["H", 0.9352, 0.1972, 0.9147], ["H", 0.4322, 0.3878, 0.8467], ["H", 0.0897, 0.3142, 0.8964], ["H", 0.9605, 0.7708, 0.9182]]}, "definitions": "The barrier for holes is the channel's valence edge less the insulator's, and that for electrons is the insulator's conduction edge less the channel's. By our own rule, the glass's valence edge passes over one filled level for every 20 anions, which in oxides usually puts it 0.2 to 0.7 eV under the highest, and with nitrogen can put it further. Its conduction edge passes over up to as many empty levels that are spread over fewer than ten atoms.", "notes_on_the_results": {"why_null": "Most of this design's stacks have no gap, so charge can cross their interfaces and pin the line-up. The mean barriers are left null, as are those of each stack with no gap."}, "run_times": ["r²SCAN and HSE06 on the channel in our DFT code, 2 runs (3 to 12 atoms): 22 to 28 s each on 16 vCPUs (AMD EPYC, Intel Xeon).", "melt, quench and vibrations of the glass with PET-MAD, 6 runs (92 atoms): 1,346 to 2,414 s each on 4 vCPUs (AMD EPYC).", "r²SCAN relaxation of the glass in our DFT code, 6 runs (92 atoms): 142 to 926 s each on 16 vCPUs (AMD EPYC, Intel Xeon).", "levels of the glass in our DFT code, once with HSE06 and twice with dielectric-dependent PBE0, 6 runs (92 atoms): 283 to 610 s each on 16 vCPUs (AMD EPYC, Intel Xeon).", "melt and quench of the film with PET-MAD, 16 runs (111 atoms): 1,214 to 1,826 s each on 4 vCPUs (AMD EPYC).", "relaxation of the sheet on the film with PET-MAD and D3, 16 runs (147 atoms): 269 to 504 s each on 4 vCPUs (AMD EPYC).", "r²SCAN+rVV10 relaxation of the stack in our DFT code, 16 runs (147 atoms): 82 to 388 s each on 16 vCPUs (AMD EPYC, Intel Xeon)."]}